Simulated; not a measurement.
{"formula": "CdZn4O5", "space_group": "I-4m2", "property": "point defect", "of": {"defect": "N on O's site", "site": ["O", "4f", 0, 0.5, 0.0615]}, "method": {"name": "r²SCAN supercell at one k-point, searched from several starting structures in PBEsol, corrected for its size, and set against HSE06's band edges", "program": "VASP 6.6.1, with our DFT code for the band edges and the permittivity, and pydefect 0.10.1 for the correction", "known_error": "Twenty-four acceptors' levels were 0.26 eV from measured ones on average, and mostly too deep; formation energies were 0.5 eV off for Schottky and Frenkel pairs, nearly all in halides, and a like calculation of neutral oxygen vacancies was 0.8 eV off."}, "notes": ["Charges from +1 to −1 were calculated, in a supercell of 90 atoms whose images lie 9.8 Å apart. There, at one mean-value k-point, away from Γ, VASP relaxed twelve defect structures with PBEsol, and then, with r²SCAN, the best at each charge that the defect held. A relaxation stops, often at its first step in the second functional, once it is predicted to gain under 4 meV more in the first or 8 meV in the second, and that gain is counted. One that runs out of steps may have up to 50 meV left. The size correction (after Kumagai and Oba) uses a static permittivity of 10.1 to 10.4 by axis. Of three sites it is on the one that is lowest at a charge of −1, by 0.09 and 0.11 eV in PBEsol. Its other charges were started only there, and on another site its levels may differ.", "N₂ and O₂ are taken as no richer than at 1000 K and 1 bar, and all else is at 0 K.", "The remaining notes are on the crystal's structure and ground state.", "The gap of an oxide of Zn, Cd, In or tetravalent Sn in r²SCAN is often half the real one."], "caution": "Some of these results are doubtful; see the notes after them.", "structure": {"cell": {"a": 3.276, "c": 23.46}, "sites": [["Cd", "2a", 0, 0, 0], ["Zn", "4e", 0, 0, 0.2028], ["Zn", "4e", 0, 0, 0.3914], ["O", "2c", 0, 0.5, 0.25], ["O", "4f", 0, 0.5, 0.0615], ["O", "4f", 0, 0.5, 0.6557]], "relaxed_in": "r²SCAN", "starting_structure": "a calculated one, made by putting other elements into a structure from the Materials Project or the Crystallography Open Database and relaxing it with the learned potential PET-OMat"}, "values": {"host_band_gap_eV": 1.89, "stable_charges": [0, -1], "transition_levels": [{"charges": "0/-1", "above_valence_band_eV": 1.64, "below_conduction_band_eV": 0.25}], "formation_energy_with_fermi_level_at_valence_band_top_eV": {"+1": 3.01, "0": 2.93, "-1": 4.57}, "formation_energy_with_fermi_level_in_mid_gap_eV": 2.93, "growth_for_these_energies": {"favours_the_defect": "most", "chemical_potentials_from_elements_at_0_K_eV": {"N": -1.03, "O": -2.51}, "in_equilibrium_with": ["the phases into which the crystal would decompose, in its place", "elemental Cd", "N₂ gas at 1000 K and 1 bar", "solid CdO from the Materials Project"]}, "unpaired_electrons": {"0": 1, "-1": 0}, "capture_of_a_carrier": {"charge_before": -1, "captures": "hole", "zero_phonon_line_eV": 1.64, "relaxation_energy_eV": 0.38, "mean_phonon_energy_meV": 45, "huang_rhys_factor": 8.3, "classical_barrier_to_nonradiative_capture_eV": 1.05, "emission_peak_if_radiative_eV": 1.26, "emission_width_at_300_K_eV": 0.37}}, "ground_state": {"method": "r²SCAN", "program": "our DFT code", "energy_above_hull_meV_per_atom": 38, "magnetic_order": "none"}, "notes_on_the_results": {"notes": ["Aligned by the mean electrostatic potential, HSE06's valence-band top lies 0.86 eV below r²SCAN's, and its conduction-band bottom 0.31 eV above r²SCAN's, whose gap is 0.72 eV with the supercell's settings. Unless it is said below, a deep level stays put while those edges move, so its depth changes by that edge's shift.", "No positive state was found to be stable in the gap (though the crossing (+1/0) lies only 0.08 eV inside the valence band).", "At a charge of −1, it has 2 Zn at 1.91 Å and 2 Cd at 2.13 Å, where O had 2 Zn at 1.97 Å and 2 Cd at 2.18 Å. At a charge of 0, with one unpaired electron and 62% of the atoms' spin on one N, it has 2 Zn at 1.95 Å and 2 Cd at 2.23 Å, where O had 2 Zn at 1.97 Å and 2 Cd at 2.18 Å.", "These energies put the crystal 38 meV per atom above its competing phases of other formulas, so it is taken as level with them, which narrows the chemical potentials' range or fixes them.", "At a charge of −1 the defect can capture a hole from the valence-band top, which frees 1.64 eV. The atoms then move, by 1.8 amu^½ Å in mass-weighted distance, and give 0.38 eV to phonons, so the emission peaks at 1.26 eV. Of that relaxation, 0.17 eV is the correction for the cell's size, mostly for the ions' polarisation beyond it. The motion and its forces are only those within the cell. By the forces that set off that motion, the phonons' mean energy is 45 meV, and so the Huang–Rhys factor is 8.3. That makes the band 0.31 eV wide at half its height in the cold, and 0.37 eV at 300 K. The two states' parabolas cross 1.1 eV up, which is the classical barrier to capture without light. Any error in HSE06's gap passes into these energies. Stiff modes rule the phonons' mean energy, so the Huang–Rhys factor is a lower bound. In our tests in GaN, this method's emission peaks were 0.15 to 0.9 eV too low.", "At a charge of +1, where it isn't stable, the last carriers may be the band's own, which only so small a cell holds near the defect. The level (0/−1) lies inside r²SCAN's own conduction band, and would leave the gap if it moved with that edge to HSE06's. Only the nearest neighbours are listed, so longer bonds may be left out."]}, "run_times": {"this_property": ["Our DFT code, r²SCAN single point (10 atoms, 81 k-points): 4 s on 4 vCPUs (Intel Xeon 6975P-C).", "Our DFT code, HSE06 single point (10 atoms, 144 k-points): 15 min on 16 vCPUs (AMD EPYC).", "Our DFT code, r²SCAN single point with band energies (10 atoms, 243 k-points, bands at 4 k-points): 8 s on 4 vCPUs (AMD EPYC 9R45).", "Our DFT code, r²SCAN DFPT Γ-point phonons, permittivity and Born charges with their ground state (10 atoms, 288 k-points, 1,944-point k-mesh for the density and further k-points of its own for the field's response): 9.3 min on 4 vCPUs (Intel Xeon 6975P-C).", "pydefect, finite-size charge corrections, 18 runs: 2 to 5 s each on 4 vCPUs (AMD EPYC), summing to 53 s.", "Its runs, timed or not, include those on the perfect crystal, and any on an element, but not those behind its hull of competing phases."]}}